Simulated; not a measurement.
{"formula": "Na2Zn3(SeO3)4", "space_group": "C2/c", "property": "band gap", "method": {"name": "HSE06, without phonons or spin–orbit coupling, but for the values that name the coupling", "program": "dft", "known_error": "In our tests on crystals other than halides to which it gave 4 to 6 eV, HSE06 missed 14 measured band gaps by 0.4 eV on average, nearly always too narrow, and 28 edges of absorption by as much, either way."}, "notes": ["HSE06's band edges were sought on its k-mesh, at points where the ground state's bands lie at or near their edges, and where its own levels pointed to a narrower gap. So a place that symmetry doesn't fix is usually taken from those bands, and is only rough.", "Coordinates of k are in the reciprocal axes of the conventional cell."], "values": {"band_gap_eV": 5.12, "gap_type": "indirect", "valence_top_at": "zone-boundary point k = (1, 0, 0)", "conduction_bottom_at": "near k = (0, 0.22, 0)", "least_direct_gap_eV": 5.25, "least_direct_gap_at": "near k = (0.88, 0, −0.3)", "band_gap_with_spin_orbit_eV": 5.12}, "structure": {"cell": {"a": 12.209, "b": 6.704, "c": 14.573, "beta": 90.2}, "sites": [["Na", "8f", 0.1266, 0.1345, 0.465], ["Zn", "4e", 0, 0.2315, 0.25], ["Zn", "8f", 0.0075, 0.3122, 0.868], ["Se", "8f", 0.1403, 0.33, 0.0682], ["Se", "8f", 0.1813, 0.1014, 0.7313], ["O", "8f", 0.0301, 0.4009, 0.14], ["O", "8f", 0.0679, 0.2107, 0.9845], ["O", "8f", 0.0982, 0.0879, 0.6368], ["O", "8f", 0.1274, 0.3088, 0.7808], ["O", "8f", 0.1283, 0.0892, 0.2964], ["O", "8f", 0.1752, 0.4515, 0.524]], "relaxed_in": "r²SCAN", "starting_structure": "a measured one from the Crystallography Open Database"}, "ground_state": {"method": "r²SCAN", "program": "dft", "energy_above_hull_meV_per_atom": 0, "band_gap_eV": 4.09, "magnetic_order": "none"}, "notes_on_the_results": {"notes": ["Spin–orbit coupling doesn't change the gap in r²SCAN on this structure, and so is taken not to change HSE06's."]}, "run_times": {"this_property": ["HSE06 single point with band energies (42 atoms, 9 k-points, bands at 8 k-points): 1.9 min on 16 vCPUs (Intel Xeon).", "r²SCAN+SOC single point with band energies (42 atoms, 16 k-points, with a search for the band edges over many further k-points): 68 s on 16 vCPUs (Intel Xeon).", "Together these used 49 vCPU-minutes.", "Of these, the runs added for a study of the band edges with spin–orbit coupling (methods run: r²SCAN+SOC) used 18 vCPU-minutes.", "A calculation may also rest on runs that weren't added for it."]}}